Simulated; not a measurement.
{"formula": "Pt2Zn3Al", "space_group": "Fd-3m", "property": "relaxed structure and formation energy", "method": {"name": "r²SCAN", "program": "our DFT code", "known_error": "On alloys and other crystals with few anions or none in our tests, it missed measured formation enthalpies by 0.05 eV per atom and volumes by 1.5% on average. Its competing phases and elements may have used any of our builds. Put on one zero, their energies agreed within 0.13 meV per atom in nine of ten, but about one magnetic run in fifty ended in another state."}, "notes": ["A learned potential took the relaxation's first steps, and DFT finished it. No distortion of lower symmetry was looked for, except any that an order of spins or orbitals brings, so the crystal may be unstable against one.", "The values with spin–orbit coupling rest on a further run, with no atom moved. All the others leave it out. In our tests on six compounds, our DFT code and VASP differed by 0.01 eV per atom on average in the coupling's effect on the formation energy.", "The hull is built from a list of measured and predicted phases of these elements, in the same method. Most of those were relaxed by a learned potential and then loosely by DFT, which in a few left the potential's cell as it was.", "In our tests the cohesive energies of 22 transition metals missed by 0.4 eV per atom on average, and a compound carries its elements' errors in proportion.", "The states at the Fermi level are averaged over about 0.1 eV.", "The formation energy is relative to fcc Pt, hcp Zn and fcc Al.", "Our list of phases has no other structure of this formula, so none was compared."], "values": {"formation_energy_eV_per_atom": -0.615, "energy_above_hull_meV_per_atom": 49, "cohesive_energy_eV_per_atom": 3.84, "band_gap_eV": 0.0, "states_at_fermi_level_per_eV_per_atom": 0.31, "unenhanced_sommerfeld_coefficient_mJ_per_K2_per_mol_of_atoms": 0.73, "density_g_per_cm3": 11.1, "volume_Å3_per_atom": 15.29, "magnetic_order": "none", "formation_energy_with_spin_orbit_eV_per_atom": -0.596, "band_gap_with_spin_orbit_eV": 0.0, "states_at_fermi_level_with_spin_orbit_per_eV_per_atom": 0.3, "dimensions_of_bonding": 3, "is_polar": false, "nearest_neighbours_Å": {"Pt–Zn": 2.53, "Pt–Al": 2.54}, "neighbours": {"Pt": "6 Zn (3 at 2.53 and 3 at 2.87 Å), 3 Al at 2.54 Å and 3 Pt at 3.03 Å [icosahedron]", "Zn": "4 Pt (2 at 2.53 and 2 at 2.87 Å, the nearest two 162° apart), 2 Al at 2.90 Å and 8 Zn (4 at 2.99 and 4 at 3.07 Å)", "Al": "6 Pt at 2.54 Å and 6 Zn at 2.90 Å [distorted icosahedron]"}, "lowest_mixture_of_other_formulas": [{"formula": "PtZn3", "space_group": "I4/mmm", "share_of_atoms": 0.667, "formation_energy_eV_per_atom": -0.441, "structure_is_from": "the Materials Project"}, {"formula": "PtAl", "space_group": "P2_13", "share_of_atoms": 0.333, "formation_energy_eV_per_atom": -1.11, "structure_is_from": "the Materials Project"}], "energy_above_that_mixture_meV_per_atom": 49}, "structure": {"origin_choice": 2, "cell": {"a": 11.364}, "sites": [["Pt", "32e", 0.2193, 0.2193, 0.2193], ["Zn", "48f", 0.4338, 0.125, 0.125], ["Al", "16c", 0, 0, 0]], "relaxed_in": "r²SCAN", "before_relaxation": {"source": "a guess, made by putting other elements into another crystal's structure, and relaxing or resizing it with learned potentials", "space_group": "Fd-3m", "origin_choice": 2, "cell": {"a": 11.362}, "sites": [["Pt", "32e", 0.2185, 0.2185, 0.2185], ["Zn", "48f", 0.4349, 0.125, 0.125], ["Al", "16c", 0, 0, 0]]}}, "notes_on_the_results": {"notes": ["The relaxed crystal is itself among the listed phases, one built by analogy with a form of Mg₃Pt₂Al.", "No lower state came from starting with parallel spins."]}, "run_times": {"relaxation_and_ground_state": ["The learned potential PET-MAD, first guess at the structure, which DFT may not use (24 atoms): 17 s on 4 vCPUs (AMD EPYC).", "Our DFT code, r²SCAN single point, 3 runs (24 atoms): from 18 s (5×5×5 k-mesh, light settings) to 39 s (6×6×6 k-mesh) on 4 vCPUs (Intel Xeon), summing to 81 s.", "Our DFT code, r²SCAN single point, 2 runs (24 atoms, 5×5×5 k-mesh, spin-polarised, light settings): 12 to 14 s each on 16 vCPUs (Intel Xeon).", "Our DFT code, r²SCAN relaxation (24 atoms, 5×5×5 k-mesh, 5 steps): 12 s on 16 vCPUs (Intel Xeon).", "Our DFT code, r²SCAN single point with band energies (24 atoms, 5×5×5 k-mesh, bands at 29 k-points): 15 s on 16 vCPUs (Intel Xeon).", "Our DFT code, r²SCAN single point with density of states (24 atoms, 4×4×4 k-mesh, 8×8×8 k-mesh for the density of states): 11 s on 16 vCPUs (Intel Xeon).", "Our DFT code, r²SCAN+SOC single point with density of states (24 atoms, 4×4×4 k-mesh, 8×8×8 k-mesh for the density of states): 60 s on 16 vCPUs (Intel Xeon).", "Together these used 40 vCPU-minutes."]}}